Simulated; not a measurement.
{"material": "amorphous SiO₂/largely crystalline HfO₂ with an oxide layer of 50% Be and 50% P", "family": "dipole layers between amorphous silica and largely crystalline hafnia", "design": {"dopant": "Be", "codopant": "P", "share": 50}, "added_cations_1e14_per_cm2": {"Be": 3.63, "P": 3.63}, "method": "Learned potentials made this structure. NEP89 quenched the two films, and PET-MAD relaxed them, and then, with every mass set to 25 u, melted the middle of the stack at 5000 K, held it at 3200 K for 4.5 ps, cooled it to 1400 K in 9 ps and then to 100 K, and relaxed it. r²SCAN at 500 eV (PAW, Γ point, dipole correction) then relaxed it for up to 12 steps, towards 0.12 eV/Å. Atoms tagged 0 stayed where the potentials put them, and those tagged 2 moved as one body. The undoped stacks' and crystalline oxides' values were calculated beforehand in the DFT code, with the same PAW files. A threshold shift is the vacuum step of a blank, which is the same stack with a layer of HfO₂, less this stack's. In trials with P alone, no chain of bonds joined the silica to the hafnia in 3 of 16 cells. The shift of such a cell is that of two separate faces with the oxide between them, and not of a bonded gate stack.", "check_against_measurements": "This method missed its check: for six elements, differences between mean shifts were 0.32 V off, where 0.25 was allowed and predicting no change gives 0.44. That supports a large change's direction, and not its size. The other quantities are unchecked. No measured shift was compared for Be. No measured shift was compared for P.", "limits": "There is no silicon channel, gate metal or fixed charge, and the layer was put at the interface by hand. The potentials have no explicit long-range electrostatics. PET-MAD's energies favour large dipoles more than r²SCAN's do, so it probably exaggerates differences between layers. The slab's free faces can set its gap. The melt's height is fixed by an assumed volume for each oxide, which the added thickness mostly repeats.", "note": "This is one small glass. Its step scatters from glass to glass by 0.6 to 1.2 V, depending on the layer, so only the mean of many is a prediction. A state's shares are as the DFT code divides it among the atoms, and another division would give other shares.", "zero_of_the_shifts": "The blank only adds HfO₂ to HfO₂, which should shift nothing, yet its vacuum step lies 0.26 ± 0.05 V from that of the stack with no layer, for an unknown cause. So the zero of these shifts is unsure by about that much, and those from the blank were mostly more negative than the measured ones. This layer's mean shift is negative from the blank and positive from the stack with no layer, so the calculation doesn't show which way it moves a threshold.", "threshold_shift_of_all_cells_V": {"mean": -0.254, "standard_error": 0.106, "cells": 126, "mean_from_the_stack_with_no_layer": 0.026}, "r2SCAN": {"vacuum_step_hafnia_less_silica_eV": -0.376, "slab_gap_eV": 4.005, "highest_filled_state_shares": {"O": 0.96, "Si": 0.0, "Hf": 0.04, "P": 0.0, "Be": 0.0}, "lowest_empty_state_shares": {"O": 0.63, "Si": 0.32, "Hf": 0.03, "P": 0.0, "Be": 0.0}, "threshold_shift_V": -1.449, "largest_force_left_eV_per_angstrom": 0.097, "dopants": {"Be": {"effective_coordination_number": 3.28, "oxygen_bond_angstrom": 1.568, "share_of_its_oxygens_on_Si": 0.21, "share_of_its_oxygens_on_Hf": 0.5}, "P": {"effective_coordination_number": 3.93, "oxygen_bond_angstrom": 1.536, "share_of_its_oxygens_on_Si": 0.12, "share_of_its_oxygens_on_Hf": 0.56}}, "Si_O_Si_bridges": 45, "oxygens_on_one_Si": 6, "O_O_bonds": 0}, "structure_from_the_learned_potentials": {"cell_angstrom": [10.5, 10.5, 29.0], "elements": "O Si O O O O O O Si Si O O O Si O O O Si O O Si O O O Si Si O Si Si Si Si O O O O O O Si Si O Si O Si O O O O O Si Si O O O Si O O O Si O O Si O Si O O Si Si O O O O O Hf O O O Hf O O O O O O O O O Hf O Hf O O O O O O O Hf O O O O O Hf O Hf O O O Hf O Hf Hf Hf O O O Hf O Hf Hf O O O Hf Hf O Hf O Hf O O Hf O O O Hf O Hf Hf Hf O Hf O O O P O P O Be O O O O O O O Be P O O Be Be O O P", "tags": "1100001100011111010100011011000110001000100101011100010010010101011010002121112222112222121221221112211112122222121211112112212221221111121221111111111111111111111111", "positions_angstrom": [[10.206, 4.655, 12.07], [0.693, 1.353, 9.414], [7.84, 9.416, 5.724], [8.157, 5.403, 7.513], [1.144, 0.239, 5.971], [3.814, 4.537, 5.711], [8.48, 8.626, 12.446], [6.892, 0.791, 9.687], [5.002, 1.686, 6.246], [2.759, 5.348, 6.674], [5.724, 2.92, 5.5], [2.969, 2.738, 14.974], [4.992, 9.627, 10.518], [5.033, 9.054, 12.072], [7.867, 3.746, 11.423], [5.683, 7.544, 12.007], [7.448, 3.324, 9.022], [8.881, 4.952, 11.222], [1.737, 1.59, 8.093], [3.641, 8.844, 12.768], [8.158, 5.497, 5.886], [0.932, 2.723, 5.773], [3.029, 6.828, 6.092], [9.361, 5.14, 9.719], [8.43, 8.096, 10.967], [9.995, 9.21, 8.776], [7.276, 8.639, 10.014], [0.288, 2.945, 12.095], [6.322, 9.556, 6.29], [4.019, 7.942, 6.708], [8.679, 4.283, 8.564], [5.543, 5.81, 9.946], [7.903, 6.401, 11.292], [1.177, 5.092, 6.573], [6.14, 9.698, 7.908], [0.122, 8.522, 5.728], [0.365, 1.207, 12.539], [4.744, 5.787, 8.57], [5.435, 4.437, 5.955], [9.903, 0.354, 8.826], [6.111, 6.184, 11.395], [5.652, 0.36, 5.63], [0.051, 3.935, 6.35], [5.749, 4.906, 12.269], [9.838, 3.474, 7.745], [5.578, 2.744, 10.63], [8.956, 8.503, 7.764], [1.816, 0.674, 10.478], [1.915, 1.303, 11.983], [6.284, 2.21, 9.191], [4.578, 7.365, 8.145], [5.369, 8.294, 5.876], [9.338, 4.465, 5.397], [7.693, 9.646, 13.458], [8.583, 6.984, 5.486], [2.973, 9.179, 6.617], [10.464, 2.522, 10.372], [1.333, 9.26, 6.574], [5.412, 1.902, 7.791], [1.931, 2.961, 11.939], [9.041, 8.372, 6.142], [6.185, 9.882, 12.887], [1.845, 1.586, 6.473], [7.777, 8.987, 14.916], [5.596, 4.886, 7.517], [6.345, 3.431, 11.9], [6.265, 9.808, 9.508], [3.397, 1.702, 6.063], [9.813, 8.371, 10.19], [3.217, 5.222, 8.256], [0.969, 8.95, 8.131], [6.674, 5.241, 5.256], [6.395, 7.734, 23.318], [6.245, 5.406, 19.202], [10.351, 5.995, 23.691], [0.857, 7.62, 16.056], [7.842, 9.349, 16.812], [9.033, 2.369, 19.824], [2.293, 9.491, 23.738], [5.098, 9.483, 23.687], [2.612, 4.236, 21.914], [10.392, 4.247, 21.728], [3.895, 9.668, 20.041], [0.849, 0.011, 18.901], [2.294, 5.986, 23.732], [7.867, 0.737, 21.927], [6.393, 0.734, 23.314], [7.539, 9.488, 23.744], [2.922, 3.84, 16.75], [10.398, 0.738, 21.731], [4.626, 7.208, 17.618], [10.344, 2.499, 23.682], [2.617, 0.736, 21.923], [7.504, 7.378, 17.563], [5.148, 7.728, 21.729], [7.87, 7.741, 21.933], [1.145, 8.7, 17.724], [2.851, 9.767, 17.484], [6.328, 4.2, 15.434], [5.141, 4.233, 21.721], [2.287, 2.49, 23.733], [5.559, 9.254, 16.582], [5.837, 0.842, 19.576], [8.937, 9.578, 20.176], [2.709, 0.859, 18.845], [10.4, 7.752, 21.738], [10.327, 3.114, 13.766], [7.864, 4.242, 21.921], [3.732, 5.985, 22.204], [7.535, 2.488, 23.733], [8.982, 5.991, 22.217], [1.144, 4.24, 23.311], [4.579, 4.166, 19.485], [5.147, 0.73, 21.726], [4.792, 4.192, 17.436], [5.097, 5.979, 23.683], [4.686, 7.917, 19.593], [6.446, 8.696, 19.607], [8.259, 7.786, 19.426], [6.466, 5.504, 17.078], [5.092, 2.486, 23.68], [3.808, 6.078, 20.096], [9.507, 8.744, 17.98], [1.15, 7.741, 23.321], [1.144, 0.74, 23.316], [2.603, 4.587, 18.643], [3.733, 9.487, 22.21], [7.54, 5.984, 23.742], [8.977, 2.491, 22.208], [8.08, 4.462, 17.584], [10.349, 9.499, 23.702], [3.728, 2.487, 22.203], [3.797, 2.29, 20.038], [6.319, 2.783, 19.594], [7.4, 0.299, 18.344], [9.822, 1.324, 14.728], [2.093, 5.446, 15.877], [6.39, 4.235, 23.309], [9.403, 0.571, 18.929], [8.986, 9.491, 22.222], [2.618, 7.739, 21.926], [7.96, 4.129, 19.466], [9.342, 0.4, 16.586], [8.795, 5.949, 20.055], [8.553, 0.485, 13.523], [2.784, 1.237, 14.714], [3.705, 8.094, 15.386], [7.347, 3.553, 14.536], [8.215, 4.642, 13.893], [3.12, 8.03, 13.933], [2.177, 2.211, 17.578], [1.946, 7.04, 13.888], [4.673, 0.825, 18.018], [10.443, 5.764, 14.649], [3.878, 0.456, 15.386], [5.876, 6.866, 15.56], [1.346, 0.81, 15.07], [2.464, 6.0, 19.161], [4.934, 7.859, 16.213], [8.202, 2.525, 15.259], [2.984, 0.922, 13.15], [4.229, 10.35, 16.785], [9.803, 4.612, 13.864], [1.863, 7.344, 18.851], [6.528, 2.76, 13.376], [1.208, 6.459, 15.093]]}, "structure_after_r2SCAN": {"cell_angstrom": [10.5, 10.5, 29.0], "elements": "O Si O O O O O O Si Si O O O Si O O O Si O O Si O O O Si Si O Si Si Si Si O O O O O O Si Si O Si O Si O O O O O Si Si O O O Si O O O Si O O Si O Si O O Si Si O O O O O Hf O O O Hf O O O O O O O O O Hf O Hf O O O O O O O Hf O O O O O Hf O Hf O O O Hf O Hf Hf Hf O O O Hf O Hf Hf O O O Hf Hf O Hf O Hf O O Hf O O O Hf O Hf Hf Hf O Hf O O O P O P O Be O O O O O O O Be P O O Be Be O O P", "tags": "1100001100011111010100011011000110001000100101011100010010010101011010002121112222112222121221221112211112122222121211112112212221221111121221111111111111111111111111", "positions_angstrom": [[10.163, 4.643, 12.048], [0.672, 1.363, 9.398], [7.84, 9.416, 5.724], [8.157, 5.403, 7.513], [1.144, 0.239, 5.971], [3.814, 4.537, 5.711], [8.424, 8.636, 12.426], [6.896, 0.79, 9.687], [5.002, 1.686, 6.246], [2.759, 5.348, 6.674], [5.724, 2.92, 5.5], [2.843, 2.744, 14.825], [4.958, 9.614, 10.443], [4.965, 9.047, 11.997], [7.822, 3.753, 11.387], [5.655, 7.549, 11.976], [7.448, 3.324, 9.022], [8.84, 4.956, 11.21], [1.737, 1.59, 8.093], [3.545, 8.812, 12.617], [8.158, 5.497, 5.886], [0.932, 2.723, 5.773], [3.029, 6.828, 6.092], [9.336, 5.156, 9.715], [8.415, 8.101, 10.955], [9.995, 9.21, 8.776], [7.27, 8.634, 9.99], [0.237, 2.944, 12.075], [6.322, 9.556, 6.29], [4.019, 7.942, 6.708], [8.679, 4.283, 8.564], [5.56, 5.803, 9.931], [7.878, 6.402, 11.292], [1.177, 5.092, 6.573], [6.14, 9.698, 7.908], [0.122, 8.522, 5.728], [0.287, 1.201, 12.473], [4.744, 5.787, 8.57], [5.435, 4.437, 5.955], [9.903, 0.354, 8.826], [6.085, 6.182, 11.393], [5.652, 0.36, 5.63], [0.051, 3.935, 6.35], [5.71, 4.901, 12.253], [9.838, 3.474, 7.745], [5.546, 2.745, 10.593], [8.956, 8.503, 7.764], [1.778, 0.659, 10.441], [1.844, 1.288, 11.942], [6.284, 2.206, 9.186], [4.578, 7.365, 8.145], [5.369, 8.294, 5.876], [9.338, 4.465, 5.397], [7.595, 9.66, 13.402], [8.583, 6.984, 5.486], [2.973, 9.179, 6.617], [10.432, 2.537, 10.328], [1.333, 9.26, 6.574], [5.412, 1.902, 7.791], [1.878, 2.943, 11.911], [9.041, 8.372, 6.142], [6.104, 9.906, 12.795], [1.845, 1.586, 6.473], [7.61, 8.984, 14.845], [5.596, 4.886, 7.517], [6.304, 3.428, 11.87], [6.264, 9.81, 9.499], [3.397, 1.702, 6.063], [9.805, 8.374, 10.188], [3.217, 5.222, 8.256], [0.969, 8.95, 8.131], [6.674, 5.241, 5.256], [6.101, 7.713, 23.162], [6.002, 5.372, 19.077], [10.057, 5.974, 23.535], [0.735, 7.686, 15.867], [7.651, 9.331, 16.74], [8.788, 2.355, 19.71], [1.999, 9.47, 23.582], [4.804, 9.462, 23.531], [2.318, 4.215, 21.758], [10.098, 4.226, 21.572], [3.61, 9.632, 19.898], [0.662, 0.002, 18.78], [2.0, 5.965, 23.576], [7.574, 0.716, 21.771], [6.1, 0.713, 23.158], [7.246, 9.467, 23.588], [2.734, 3.855, 16.601], [10.104, 0.717, 21.575], [4.42, 7.156, 17.46], [10.05, 2.478, 23.526], [2.324, 0.715, 21.767], [7.289, 7.359, 17.468], [4.854, 7.707, 21.573], [7.576, 7.72, 21.777], [0.939, 8.713, 17.582], [2.661, 9.745, 17.322], [6.205, 4.163, 15.335], [4.847, 4.212, 21.566], [1.994, 2.469, 23.577], [5.379, 9.209, 16.47], [5.662, 0.798, 19.467], [8.689, 9.565, 20.034], [2.512, 0.848, 18.691], [10.106, 7.731, 21.582], [10.274, 3.107, 13.742], [7.57, 4.221, 21.765], [3.438, 5.964, 22.049], [7.241, 2.467, 23.577], [8.688, 5.97, 22.061], [0.85, 4.219, 23.155], [4.332, 4.138, 19.348], [4.853, 0.709, 21.57], [4.59, 4.143, 17.291], [4.803, 5.958, 23.527], [4.428, 7.908, 19.446], [6.189, 8.713, 19.455], [8.03, 7.769, 19.318], [6.26, 5.487, 16.968], [4.799, 2.465, 23.524], [3.555, 6.061, 19.939], [9.311, 8.698, 17.861], [0.856, 7.72, 23.165], [0.85, 0.719, 23.16], [2.37, 4.581, 18.464], [3.439, 9.466, 22.054], [7.246, 5.963, 23.586], [8.684, 2.47, 22.052], [7.874, 4.464, 17.483], [10.056, 9.478, 23.546], [3.434, 2.466, 22.047], [3.526, 2.282, 19.888], [6.079, 2.752, 19.479], [7.232, 0.312, 18.204], [9.735, 1.297, 14.697], [1.971, 5.49, 15.7], [6.096, 4.214, 23.154], [9.221, 0.568, 18.841], [8.692, 9.47, 22.066], [2.324, 7.718, 21.77], [7.715, 4.107, 19.356], [9.241, 0.373, 16.505], [8.536, 5.934, 19.923], [8.469, 0.489, 13.472], [2.696, 1.233, 14.63], [3.559, 8.079, 15.214], [7.269, 3.53, 14.49], [8.135, 4.616, 13.842], [2.98, 8.016, 13.77], [2.011, 2.197, 17.402], [1.789, 7.048, 13.697], [4.503, 0.763, 17.928], [10.293, 5.804, 14.553], [3.804, 0.486, 15.307], [5.709, 6.835, 15.418], [1.267, 0.777, 14.981], [2.247, 5.992, 18.988], [4.76, 7.822, 16.072], [8.133, 2.521, 15.225], [2.916, 0.872, 13.078], [4.066, 10.314, 16.686], [9.719, 4.595, 13.823], [1.652, 7.339, 18.675], [6.484, 2.717, 13.318], [1.077, 6.502, 14.936]]}, "run_times": ["melt and quench of 2 cells with the learned potential PET-MAD, 64 runs (166 atoms): 2,256 to 5,092 s each on 4 vCPUs (AMD EPYC, Intel Xeon).", "r²SCAN relaxation, 126 runs (166 atoms): 120 to 810 s each on 16 vCPUs (AMD EPYC, Intel Xeon).", "HSE06 single point, 4 runs (166 atoms): 592 to 668 s each on 16 vCPUs (AMD EPYC, Intel Xeon)."]}